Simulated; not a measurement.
{"formula": "SrZnSi", "space_group": "P6_3/mmc", "property": "optical response and colour of a metal", "method": {"name": "r²SCAN", "program": "dft", "known_error": "In our tests on 21 metals, its reflectance near 633 nm missed the measured one by 4 percentage points in the median, but by 19 to 28 in copper, TiN and AuAl₂, and in an earlier test by 38 in VN."}, "notes": ["The spectrum is that of independent particles, without local fields or spin–orbit coupling. The free electrons' damping isn't calculated, but taken as 0.1 eV. The transitions between bands are smeared by 0.1 eV, and their lifetimes, which would smooth peaks and dips, are left out.", "A reflectance is a flat surface's at normal incidence, and the colour is that of its mirror reflection in daylight. They and ε are means over polarisations. The film is free-standing and has that mean ε, and the sunlight is AM1.5G. The sphere is far smaller than the wavelength, and a value for a range is a mean over photon energy. The dip is the lowest clear local minimum from 390 to 750 nm, and its place is only rough.", "The lowest plasmon is taken as the first energy at which ε₁ rises through zero with an ε₂ under 2, or under 5 if that zero is sharp. The strongest peak of energy loss can lie far higher. Over 8 eV ε₁ often grazes zero, so the plasmon can be many eV wide, and another zero could have counted. Its energy hasn't been tested against measurement.", "The remaining notes are on the crystal's structure and ground state.", "A crystal with this formula and space group has been made, but this one began from another, predicted structure, and needn't have the same arrangement of atoms."], "structure": {"cell": {"a": 4.248, "c": 18.353}, "sites": [["Sr", "2a", 0, 0, 0], ["Sr", "2b", 0, 0, 0.25], ["Zn", "4f", "1/3", "2/3", 0.125], ["Si", "4f", "1/3", "2/3", 0.6241]], "relaxed_in": "r²SCAN", "starting_structure": "a calculated one from the Alexandria database"}, "values": {"unscreened_plasma_energy_of_free_electrons_eV": 2.39, "least_unscreened_plasma_energy_over_polarisations_eV": 1.55, "polarisation_of_plasmon_and_onset": "across c", "lowest_plasmon_eV": 12.04, "interband_onset_eV": null, "reflectance_percent": {"450 nm": 29, "550 nm": 48, "633 nm": 49, "650 nm": 49}, "permittivity_at_633_nm": {"ε1": 5.8, "ε2": 20}, "dip_in_reflectance": {"wavelength_nm": 440, "reflectance_percent": 29}, "interband_ε2": {"0.5 eV": 12, "0.75 eV": 4.8, "1 eV": 6.0, "1.25 eV": 9.9, "1.5 eV": 12, "2 eV": 19, "3 eV": 8.3, "5 eV": 6.9}, "colour_CIELAB": {"L*": 74, "a*": -4, "b*": 18, "C*": 19}, "sunlight_absorbed_by_an_opaque_piece_percent": 58, "daylight_through_a_10_nm_film_percent": 30, "width_of_hyperbolic_range_eV": 0.0, "absorption_of_a_small_sphere_in_water_um2_per_um3": {"400 to 700 nm": 15, "700 to 1350 nm": 3.3}, "mean_interband_ε2_from_800_to_2500_nm": 8.2}, "ground_state": {"method": "r²SCAN", "program": "dft", "energy_above_hull_meV_per_atom": 13, "magnetic_order": "none"}, "notes_on_the_results": {"notes": ["The free electrons' plasma energy is 2.39 eV (2.7 across c and 1.6 along c). The plasmon is given for light polarised across c, where the crystal conducts best. That polarisation's ε₁ first rises through zero at 0.75 eV, but with an ε₂ of 7.8 that is too damped to count as a plasmon. The lowest zero that is sharp, or has little loss, is the plasmon at 12.04 eV.", "Up to 8 eV, the mean ε₂ of the transitions between bands has local peaks of 21 at 1.9 eV and 15 at 3.5 eV. For light polarised across c, the ε₂ of the transitions between bands is already over 1 at 0.3 eV, the lowest energy that is looked at, so no onset is given. A clear window, in which it stays under 1 just above the plasmon, is looked for only where the plasmon lies under 5 eV.", "At 633 nm, by axis, ε is 3.7 + 23i across c and 10 + 12i along c. Depending on the polarisation, it reflects 54% across c and 40% along c, a contrast of 13 points by the unrounded values.", "Between 0.5 and 5 eV, a small sphere of it in water absorbs with its most prominent peak at 2.58 eV, where its cross-section for each volume is 24 μm² per μm³ and ε is 0.18 + 8.8i for the polarisation that absorbs most. By 5 eV that cross-section has risen further, to 81. The sphere's plasmon needs ε₁ near −3.5 and a small ε₂.", "From 3.50 eV to 5.26 eV, ε₁ is negative for one polarisation and positive for another, and that is the widest of several such stretches. But to count as hyperbolic it has to be larger in size than ε₂ in both, and no such range is 0.05 eV wide. Within that stretch it comes nearest at 4.25 eV, where ε is −5.5 + 9.5i across c and 5.6 + 9.5i along c.", "The remaining notes are on the crystal's structure and ground state.", "The crystal lies 13 meV per atom above another structure of this formula, one from the Materials Project in space group P6_3/mmc too but with its atoms arranged differently."]}, "run_times": {"this_property": ["r²SCAN single point with independent-particle optics (12 atoms, 300 k-points, 153 bands, k·p interpolation between the k-points): 1.7 min on 4 vCPUs (Intel Xeon)."]}}